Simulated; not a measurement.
{"formula": "La2Ag2O2TeSe", "space_group": "P4mm", "property": "Seebeck coefficient against doping and temperature", "of": {"carriers": "electrons"}, "method": {"name": "Boltzmann equation at a constant relaxation time, on r²SCAN's bands with spin–orbit coupling", "program": "The DFT code and BoltzTraP2 26.3.1", "known_error": "In our only tests with gaps over 1 eV in r²SCAN, on three oxides and TiCoSb, whose gaps reach 2.2 eV, it fell short of all 14 measured coefficients, typically by a third. Our checks add no k-points between the lines that a note describes, so a value can occasionally be off by several times what they show, above all where many bands cross near an edge, as in a supercell."}, "notes": ["Each mass is that of one parabolic band with as many electrons and the same conductivity or Seebeck coefficient.", "The values without an axis are for grains of all orientations side by side.", "While one sign of carrier conducts, the coefficient depends on how the relaxation time changes with energy, and not on its length. The second set of values has scattering in proportion to the density of states, which in doped crystals missed measurements by more, nearly always falling short, and sometimes had the wrong sign.", "Doping only moves the Fermi level in the static crystal's bands, which is crude at 10²¹ per cm³. Phonon drag and polarons are left out, and whether the crystal can be so doped or so heated isn't calculated.", "The remaining notes are on the crystal's structure and ground state.", "r²SCAN puts Cu's and Ag's filled d levels too high, so such a compound's gap is typically 0.6 to 1.1 eV too narrow, and can close.", "With spin–orbit coupling a gap in r²SCAN is usually too narrow, so it needn't be nearer the real one than the gap without."], "caution": "Some of these results are doubtful; see the notes after them.", "structure": {"cell": {"a": 4.183, "c": 9.701}, "sites": [["Ag", "2c", 0.5, 0, 0], ["La", "1a", 0, 0, 0.3555], ["La", "1b", 0.5, 0.5, 0.5995], ["O", "2c", 0.5, 0, 0.4788], ["Te", "1a", 0, 0, 0.7943], ["Se", "1b", 0.5, 0.5, 0.1888]], "relaxed_in": "r²SCAN", "starting_structure": "a calculated one from the Open Quantum Materials Database"}, "values": {"net_doping_per_cm3": [1e+18, 1e+19, 1e+20, 1e+21], "seebeck_coefficient_microvolt_per_K": {"300 K": [-343, -161, -47, null], "600 K": [-438, -246, -93, -59], "900 K": [-505, -311, -146, -84]}, "seebeck_coefficient_with_scattering_by_density_of_states_microvolt_per_K": {"300 K": [-292, -114, -13, null], "600 K": [-377, -186, -35, 71], "900 K": [-434, -240, -69, 51]}, "seebeck_coefficient_by_axis_microvolt_per_K": {"a": {"300 K": [-343, -160, -47, null], "600 K": [-438, -246, -94, -57], "900 K": [-506, -311, -147, -79]}, "c": {"300 K": [-344, -161, -47, null], "600 K": [-438, -246, -91, -66], "900 K": [-504, -310, -144, -94]}}, "conductivity_over_relaxation_time_1e18_per_ohm_m_s": {"300 K": [0.084, 0.81, 6.2, null], "600 K": [0.074, 0.71, 5.7, 19], "900 K": [0.059, 0.57, 4.6, 17]}, "conductivity_over_relaxation_time_by_axis_1e18_per_ohm_m_s": {"a": {"300 K": [0.086, 0.83, 6.3, null], "600 K": [0.076, 0.73, 5.8, 21], "900 K": [0.061, 0.59, 4.7, 18]}, "c": {"300 K": [0.079, 0.76, 5.9, null], "600 K": [0.07, 0.68, 5.3, 16], "900 K": [0.056, 0.54, 4.3, 16]}}, "undoped_seebeck_coefficient_microvolt_per_K": {"900 K": -248}, "undoped_seebeck_coefficient_with_scattering_by_density_of_states_microvolt_per_K": {"900 K": -666}, "undoped_seebeck_coefficient_by_axis_microvolt_per_K": {"a": {"900 K": -97}, "c": {"900 K": -754}}, "undoped_conductivity_over_relaxation_time_1e18_per_ohm_m_s": {"900 K": 0.00045}, "undoped_conductivity_over_relaxation_time_by_axis_1e18_per_ohm_m_s": {"a": {"900 K": 0.00052}, "c": {"900 K": 0.00031}}, "undoped_carriers_of_each_sign_per_cm3": {"900 K": 5000000000000000.0}, "fermi_level_above_the_conduction_band_bottom_eV": {"300 K": [-0.04, 0.04, 0.21, null], "600 K": [-0.14, -0.01, 0.19, 0.48], "900 K": [-0.27, -0.08, 0.14, 0.43]}, "conductivity_mass_in_electron_masses": {"300 K": [0.34, 0.35, 0.46, null], "600 K": [0.38, 0.39, 0.5, 1.5], "900 K": [0.48, 0.49, 0.62, 1.6]}, "seebeck_mass_in_electron_masses": {"300 K": [0.31, 0.31, 0.34, null], "600 K": [0.32, 0.33, 0.36, 1.0], "900 K": [0.37, 0.37, 0.42, 0.98]}, "highest_power_factor_over_relaxation_time_1e10_W_per_m_K2_s": {"300 K": 2.1, "600 K": 6.7, "900 K": 12}, "doping_at_that_power_factor_per_cm3": {"300 K": 1e+19, "600 K": 1e+21, "900 K": 1e+21}, "seebeck_coefficient_at_that_power_factor_microvolt_per_K": {"300 K": -140, "600 K": -59, "900 K": -84}, "with_a_coefficient_of_at_least_100_microvolt_per_K": {"highest_power_factor_over_relaxation_time_1e10_W_per_m_K2_s": {"600 K": 5.5, "900 K": 9.7}, "doping_at_that_power_factor_per_cm3": {"600 K": 4e+19, "900 K": 1e+20}, "seebeck_coefficient_at_that_power_factor_microvolt_per_K": {"600 K": -142, "900 K": -136}}, "gap_of_these_bands_eV": 1.45}, "ground_state": {"method": "r²SCAN", "program": "dft", "energy_above_hull_meV_per_atom": 3, "magnetic_order": "none"}, "notes_on_the_results": {"notes": ["The bands have a gap of 1.45 eV, against a gap of 1.64 eV without spin–orbit coupling. r²SCAN puts empty f bands too low and filled ones too high, so these results would be unreliable if the narrow f bands of La lay near a band edge, which this calculation doesn't tell.", "Within 0.3 eV of their bottom, the conduction bands have minima at Γ (one valley).", "The sums count the calculated bands' states within 1.2 eV of the band edges, with BoltzTraP2's limit on the Fermi function's argument (fd._FD_XMAX) set to 60. For the second set, our script finds the mean squared velocity at each energy in bins of 0.005 meV, on up to eight randomly shifted k-meshes.", "BoltzTraP2 interpolated the bands from 525 k-points that symmetry leaves distinct, and misses further points near the edges by about 1 meV. The crystal's lattice planes lie up to 9.7 Å apart, so each k-point near a band edge was put on a line of 16 across the zone, at right angles to those planes. As a check, the sums were repeated with lines of half as many, and with a Fourier series that is smoother from one line to the next, each time with other random shifts. That changes the given tables of Seebeck coefficients and conductivities by 1% or less, with a coefficient's size taken as at least 86 μV/K and at most 500.", "The undoped values hang on the gap, and the coefficient above all on the assumption that electrons and holes have the same relaxation time. At 900 K they hold only for a perfect crystal, since a real one's defects can outnumber so few carriers. At 300 and 600 K so few carriers cross the gap that they aren't given.", "A null Seebeck coefficient at one doping is where the Fermi level would lie over 0.5 eV beyond the gap, which wasn't calculated.", "The highest power factor is sought among the dopings of 10¹⁷ to 10²¹ per cm³ that give the coefficient the carriers' own sign, and leave the Fermi level within 0.5 eV of the gap. At 600 and 900 K it is still rising at one of those limits. At 600 and 900 K its coefficient is under 100 μV/K in size, so the carriers' own conduction of heat would leave a poor thermoelectric."]}, "run_times": {"this_property": ["r²SCAN+SOC single point with band energies, 3 runs (8 atoms, 64 k-points): from 12 s (bands at 40 k-points) to 31 s (bands at 71 k-points) on 16 vCPUs, summing to 59 s.", "r²SCAN+SOC single point with band energies, 2 runs (8 atoms, 64 k-points, bands at 199 k-points): 3.1 to 15 min each on 4 vCPUs (Intel Xeon).", "BoltzTraP2, band interpolation and Boltzmann transport, 3 runs (8 atoms, 10 bands): from 18 s to 24 s (both of those: 525 irreducible k-points) on 4 vCPUs (AMD EPYC), summing to 63 s.", "BoltzTraP2, band interpolation and search for valleys (8 atoms, 10 bands, 133 irreducible k-points): 3 s on 4 vCPUs (AMD EPYC).", "Together these used 91 vCPU-minutes."]}}